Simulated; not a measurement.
{"formula": "Ti20Si12C", "space_group": "P2/m", "property": "relaxed structure and formation energy", "method": {"name": "r²SCAN", "program": "dft", "known_error": "On alloys and other crystals with few anions or none in our tests, it missed measured formation enthalpies by 0.05 eV per atom and volumes by 1.5% on average. Its competing phases and elements may have used one too. Put on one zero, their energies agreed within 0.13 meV per atom in nine of ten, but about one magnetic run in fifty ended in another state."}, "notes": ["A learned potential took the relaxation's first steps, and DFT finished it. No distortion of lower symmetry was looked for, except any that an order of spins or orbitals brings, so the crystal may be unstable against one.", "The hull is built from a list of measured and predicted phases of these elements, in the same method. Most of those were relaxed by a learned potential and then loosely by DFT, which in a few left the potential's cell as it was.", "In our tests the cohesive energies of 22 transition metals missed by 0.4 eV per atom on average, and a compound carries its elements' errors in proportion.", "The states at the Fermi level are averaged over about 0.1 eV.", "A label such as Ti1 counts that element's sites, in the structure's order.", "The formation energy is relative to ω-Ti (lower in r²SCAN than its usual form), diamond Si and graphite.", "Our list of phases has no other structure of this formula, so none was compared."], "structure": {"cell": {"a": 5.124, "b": 12.877, "c": 7.44, "beta": 90}, "sites": [["Ti", "2i", 0, 0.3319, 0], ["Ti", "2j", 0.5, 0.3351, 0], ["Ti", "2k", 0, 0.1653, 0.5], ["Ti", "2l", 0.5, 0.1686, 0.5], ["Ti", "2m", 0.2412, 0, 0.7604], ["Ti", "2n", 0.2522, 0.5, 0.2496], ["Ti", "4o", 0.2412, 0.12, 0.121], ["Ti", "4o", 0.251, 0.3758, 0.6231], ["Si", "2m", 0.2583, 0, 0.4008], ["Si", "2n", 0.2444, 0.5, 0.8913], ["Si", "4o", 0.2483, 0.3028, 0.3024], ["Si", "4o", 0.2538, 0.1989, 0.8015], ["C", "1a", 0, 0, 0]], "relaxed_in": "r²SCAN", "before_relaxation": {"source": "a guess, made by putting other elements into another crystal's structure, and relaxing or resizing it with learned potentials", "space_group": "P2/m", "cell": {"a": 5.139, "b": 12.871, "c": 7.435, "beta": 90}, "sites": [["Ti", "2i", 0, 0.3323, 0], ["Ti", "2j", 0.5, 0.3349, 0], ["Ti", "2k", 0, 0.1659, 0.5], ["Ti", "2l", 0.5, 0.168, 0.5], ["Ti", "2m", 0.242, 0, 0.7604], ["Ti", "2n", 0.2512, 0.5, 0.2503], ["Ti", "4o", 0.2401, 0.1201, 0.1206], ["Ti", "4o", 0.2507, 0.3764, 0.6229], ["Si", "2m", 0.2568, 0, 0.4002], ["Si", "2n", 0.2469, 0.5, 0.8925], ["Si", "4o", 0.2495, 0.3029, 0.3026], ["Si", "4o", 0.2563, 0.1993, 0.8009], ["C", "1a", 0, 0, 0]]}}, "values": {"formation_energy_eV_per_atom": -0.837, "energy_above_hull_meV_per_atom": 1, "cohesive_energy_eV_per_atom": 5.6, "band_gap_eV": 0.0, "states_at_fermi_level_per_eV_per_atom": 0.54, "unenhanced_sommerfeld_coefficient_mJ_per_K2_per_mol_of_atoms": 1.26, "density_g_per_cm3": 4.42, "volume_Å3_per_atom": 14.88, "magnetic_order": "none", "dimensions_of_bonding": 3, "is_polar": false, "nearest_neighbours_Å": {"Ti–C": 2.17, "Ti–Si": 2.56, "Ti–Ti": 2.56}, "neighbours": {"Ti1, Ti2, Ti3 and Ti4": "8 Ti (2 at 2.56 and 6 at 3.09 to 3.20 Å) and 6 Si at 2.60 to 2.63 Å", "Ti5 and Ti7": "1 C at 2.17 Å, 5 Si at 2.58 to 2.84 Å and 10 Ti at 3.05 to 3.21 Å", "Ti6 and Ti8": "5 Si at 2.56 to 2.79 Å and 10 Ti at 3.09 to 3.21 Å", "Si1": "9 Ti at 2.59 to 2.83 Å and 1 Si at 2.88 Å", "Si2, Si3 and Si4": "9 Ti at 2.56 to 2.84 Å", "C": "6 Ti at 2.17 Å [CTi₆ octahedron]"}, "lowest_mixture_of_other_formulas": [{"formula": "Ti15Si9C", "space_group": "P6_3mc", "share_of_atoms": 0.758, "formation_energy_eV_per_atom": -0.85, "structure_is_by_analogy": true}, {"formula": "Ti5Si3", "space_group": "P6_3/mcm", "share_of_atoms": 0.242, "formation_energy_eV_per_atom": -0.802, "structure_is_from": "the Materials Project"}], "energy_above_that_mixture_meV_per_atom": 1}, "notes_on_the_results": {"notes": ["The relaxed crystal is itself among the listed phases, one built by analogy with a form of Y₂₀Si₁₂C.", "No lower state came from starting with parallel or opposed spins."]}, "run_times": {"relaxation_and_ground_state": ["The learned potential PET-MAD, first guess at the structure, which DFT may not use (33 atoms): 10 s on 4 vCPUs (AMD EPYC).", "r²SCAN single point, 16 runs: from 15 s (33 atoms, 72 k-points, light settings) to 77 s (66 atoms, 36 k-points, spin-polarised, light settings) on 16 vCPUs (AMD EPYC), summing to 10 min.", "r²SCAN relaxation (33 atoms, 80 k-points, 5 steps): 33 s on 16 vCPUs (AMD EPYC).", "r²SCAN single point with band energies (33 atoms, 96 k-points, bands at 160 k-points): 78 s on 16 vCPUs (AMD EPYC).", "Together these used 3.2 vCPU-hours."]}}